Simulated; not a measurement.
{"formula": "La2Ir2CuSi3", "space_group": "Amm2", "property": "orbital make-up of the electronic states", "method": {"name": "r²SCAN, with Löwdin's projections of the states", "program": "our DFT code", "known_error": "In our tests on 61 crystals, our DFT code and VASP agreed within 0.05 eV on a centre and 1 point on a share nine times in ten, but another choice of orbitals often changes a share by 10 to 60% of itself, and typically moves a centre by 0.1 eV, or by 0.3 for an early metal's d and 0.7 for a metal's p."}, "notes": ["Our DFT code projects the states on free atoms' orbitals, made orthogonal by Löwdin's method, and our own script averages over energy, so counts and shares are approximate.", "A shell's centre is the mean energy of the middle 80% of its filled states, over all its element's atoms, and its marks are the means around their 10% and 90% points. Its count includes its share of the bonds, so a formally empty shell has one too.", "Energies are from the Fermi level, and states are counted down to −12 eV, or −17 for La 5d and Si 3p. A shell may have gaps between its marks, so its centre is a mean and needn't be a level. Weight in a distant band can pull a mark far out, and the centre too.", "Densities of states are of both spins, and are converged to about 5%, except beside narrow peaks and in dips. Those at the Fermi level are averaged over about 0.1 eV, so beside a steep edge they take in its tail.", "The rest of the states lies in shells that aren't named, such as most elements' outer s, or in no orbital, as between the atoms. Most metals' empty p shells aren't projected on, so their neighbours' counts and shares take in part of that weight.", "The d shell of La is wide enough to take in part of the neighbours' states, so its weight in the filled states and at the Fermi level can be too high.", "The f shell of La is empty in the free atom, so its count is mixed in from other states, and its weight in the filled states and at the Fermi level depends much on the projection.", "These states are calculated without spin–orbit coupling, which would split Ir 5d."], "structure": {"cell": {"a": 4.13, "b": 4.176, "c": 17.437}, "sites": [["La", "2a", 0, 0, 0], ["La", "2b", 0.5, 0, 0.2078], ["Ir", "2a", 0, 0, 0.3531], ["Ir", "2b", 0.5, 0, 0.8538], ["Cu", "2a", 0, 0, 0.6382], ["Si", "2a", 0, 0, 0.7807], ["Si", "2b", 0.5, 0, 0.4254], ["Si", "2b", 0.5, 0, 0.5694]], "relaxed_in": "r²SCAN", "starting_structure": "a calculated one, made by putting other elements into a structure from the Materials Project or the Crystallography Open Database and relaxing it with the learned potential PET-OMat"}, "values": {"filled_shells": {"La 5d": {"electrons_per_atom": 2.3, "centre_eV": -2.75, "lower_mark_eV": -7.7, "upper_mark_eV": -0.4}, "La 4f": {"electrons_per_atom": 0.2, "centre_eV": -2.14, "lower_mark_eV": -5.5, "upper_mark_eV": -0.3}, "Ir 5d": {"electrons_per_atom": 8.0, "centre_eV": -3.6, "lower_mark_eV": -6.1, "upper_mark_eV": -1.7}, "Cu 3d": {"electrons_per_atom": 9.7, "centre_eV": -3.56, "lower_mark_eV": -4.2, "upper_mark_eV": -2.8}, "Si 3p": {"electrons_per_atom": 2.9, "centre_eV": -3.52, "lower_mark_eV": -6.9, "upper_mark_eV": -0.9}}, "states_at_the_fermi_level_per_eV_per_atom": 0.47, "mean_states_per_eV_per_atom_in_ranges_from_the_fermi_level": {"−1.5 to 0 eV": 0.49, "−0.3 to 0 eV": 0.35, "0 to 0.3 eV": 0.56, "0 to 1.5 eV": 0.5}, "shares_at_the_fermi_level_percent": {"La 5d": 49, "Si 3p": 17, "Ir 5d": 12, "La 4f": 4, "Cu 3d": 2, "the rest": 15}, "states_at_the_fermi_level_per_eV_per_atom_of_its_element": {"La 5d": 0.93, "La 4f": 0.083, "Ir 5d": 0.22, "Cu 3d": 0.085, "Si 3p": 0.21}}, "ground_state": {"method": "r²SCAN", "program": "our DFT code", "energy_above_hull_meV_per_atom": 0, "magnetic_order": "none"}, "notes_on_the_results": {"notes": ["Within 1.5 eV of the Fermi level the density of states, per eV and atom and averaged over about 0.1 eV, is highest (0.80) at +1.10 eV. Within 1.5 eV of the Fermi level it is lowest (0.29) at +0.60 eV."]}, "run_times": {"this_property": ["Our DFT code, r²SCAN single point with density of states (8 atoms, 9×9×9 k-mesh, 16×16×16 k-mesh for the density of states): 58 s on 16 vCPUs (AMD EPYC)."]}}